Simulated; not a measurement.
{"formula": "Rb3TlAs2", "space_group": "Ibam", "property": "orbital make-up of the electronic states", "method": {"name": "r²SCAN+rVV10, with Löwdin's projections of the states", "program": "our DFT code", "known_error": "In our tests on 61 crystals, our DFT code and VASP agreed within 0.05 eV on a centre and 1 point on a share nine times in ten, but another choice of orbitals often changes a share by 10 to 60% of itself, and typically moves a centre by 0.1 eV, or by 0.3 for an early metal's d and 0.7 for a metal's p."}, "notes": ["Our DFT code projects the states on free atoms' orbitals, made orthogonal by Löwdin's method, and our own script averages over energy, so counts and shares are approximate.", "A shell's centre is the mean energy of the middle 80% of its filled states, over all its element's atoms, and its marks are the means around their 10% and 90% points. Its count includes its share of the bonds, so a formally empty shell has one too.", "Energies are from the valence-band top, and states are counted down to −17 eV. A shell may have gaps between its marks, so its centre is a mean and needn't be a level. Weight in a distant band can pull a mark far out, and the centre too.", "The shares of the highest filled and the lowest empty state are means over any states that are degenerate with them. Those within 0.3 eV can differ, since a flatter band nearby can outweigh that state.", "These states are calculated without spin–orbit coupling, which would split Rb 4p and Tl 6p.", "The remaining notes are on the crystal's structure and ground state.", "Without spin–orbit coupling, a narrow gap in r²SCAN+rVV10 of a compound of Sb, Te, Hg or Tl can be too wide as well as too narrow."], "caution": "Some of these results are doubtful; see the notes after them.", "structure": {"cell": {"a": 8.06, "b": 15.186, "c": 7.226}, "sites": [["Rb", "4a", 0, 0, 0.25], ["Rb", "8j", 0.2112, 0.3238, 0], ["Tl", "4b", 0.5, 0, 0.25], ["As", "8j", 0.1899, 0.5991, 0]], "relaxed_in": "r²SCAN+rVV10", "starting_structure": "a calculated one from the Alexandria database"}, "values": {"filled_shells": {"Rb 4p": {"electrons_per_atom": 6.0, "centre_eV": -11.98, "lower_mark_eV": -12.2, "upper_mark_eV": -11.6}, "Tl 6s": {"electrons_per_atom": 1.3, "centre_eV": -5.93, "lower_mark_eV": -10.2, "upper_mark_eV": -5.0}, "Tl 6p": {"electrons_per_atom": 1.8, "centre_eV": null, "lower_mark_eV": null, "upper_mark_eV": -0.9}, "As 4s": {"electrons_per_atom": 1.7, "centre_eV": -9.25, "lower_mark_eV": -11.4, "upper_mark_eV": -6.5}, "As 4p": {"electrons_per_atom": 4.2, "centre_eV": -0.92, "lower_mark_eV": -3.5, "upper_mark_eV": -0.2}}, "shares_within_0.3_eV_of_the_valence_band_top_percent": {"As 4p": 91, "Tl 6p": 1, "the rest": 8}, "shares_within_0.3_eV_of_the_conduction_band_bottom_percent": {"As 4p": 26, "As 4s": 17, "Tl 6s": 3, "the rest": 54}, "shares_of_the_highest_filled_state_percent": {"As 4p": 94, "the rest": 6}, "shares_of_the_lowest_empty_state_percent": {"As 4s": 20, "As 4p": 14, "Tl 6s": 3, "the rest": 63}}, "ground_state": {"method": "r²SCAN+rVV10", "program": "our DFT code", "energy_above_hull_meV_per_atom": 23, "magnetic_order": "none"}, "notes_on_the_results": {"notes": ["Part of Tl 6p lies far down, among the s bands, which pull its lower mark down to −10.5 eV, and can pull its centre too, which comes out at −3.59 eV, so neither is given as a value.", "The highest energy at which Rb 4p holds most of the states is −11.70 eV, with no empty range between that and the next filled states.", "The rest of the states lies in shells that aren't named, such as most elements' outer s, or in no orbital, as between the atoms. At the conduction-band bottom it is so large that the named shells are a poor description. Most metals' empty p shells aren't projected on, so their neighbours' counts and shares take in part of that weight."]}, "run_times": {"this_property": ["Our DFT code, r²SCAN+rVV10 single point with density of states (12 atoms, 5×5×5 k-mesh, 9×9×9 k-mesh for the density of states): 71 s on 16 vCPUs (Intel Xeon)."]}}